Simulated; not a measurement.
{"series": "Cl on N's site in different crystals, at a charge of +2, as a scatterer of heat", "what_changes": "the host, in order of its own conductivity", "about": "These values are gathered from the members' own records, and the series may have further members that aren't given here. A pair of members is compared in the methods that have both. The methods disagree on it if two put it in opposite orders, each by more than any stated margin, and it's otherwise too close to tell if one is within that margin. Signs are counted likewise. A percentage is null where the mean size is within the margin. Agreement between methods doesn't show that they're right.", "quantities": [{"quantity": "the thermal resistivity that 1e20 defects per cm³ add at 300 K, in m K/kW", "methods_and_checks": ["Each value is from VASP's force constants in that method, our T-matrix for one defect, and phono3py's Boltzmann equation, with our own sum over the three lowest branches. HSE06 and PBEsol take part of their force constants from r²SCAN, so the three aren't independent. Scattering by free carriers is left out, and for dopants that give them the measured added resistivity is typically four times r²SCAN's. For other impurities r²SCAN's is typically off by a factor of 1.6, either way. Both missed our pass mark of 1.5. Defects nearly always lower the conductivity, so the tally of signs says little here."], "members": [{"member": "GaN", "r²SCAN": 4.33, "HSE06": 4.09, "PBEsol": 4.45}, {"member": "AlN", "r²SCAN": 3.11, "HSE06": 3.18, "PBEsol": 3.64}, {"member": "cubic BN", "r²SCAN": 1.18, "HSE06": 1.08, "PBEsol": 1.14}], "agreement": {"all methods": {"on_each_member's_sign": {"agree": 3, "disagree": 0}, "on_each_pair's_order": {"agree": 3, "disagree": 0}}, "HSE06 against r²SCAN": {"on_each_member's_sign": {"agree": 3, "disagree": 0}, "on_each_pair's_order": {"agree": 3, "disagree": 0}, "mean_difference": -0.09, "mean_absolute_difference_as_percent_of_the_mean_size": 4.8, "mean_absolute_difference_in_changes_between_members_as_percent_of_their_mean_size": 9.8}, "PBEsol against r²SCAN": {"on_each_member's_sign": {"agree": 3, "disagree": 0}, "on_each_pair's_order": {"agree": 3, "disagree": 0}, "mean_difference": 0.203, "mean_absolute_difference_as_percent_of_the_mean_size": 8.0, "mean_absolute_difference_in_changes_between_members_as_percent_of_their_mean_size": 18.1}}}, {"quantity": "the fall in the conductivity, as a mean over directions, at 300 K with 1e20 defects per cm³, in per cent", "methods_and_checks": ["Each value is from VASP's force constants in that method, our T-matrix for one defect, and phono3py's Boltzmann equation, with our own sum over the three lowest branches. HSE06 and PBEsol take part of their force constants from r²SCAN, so the three aren't independent. Scattering by free carriers is left out, and for dopants that give them the measured added resistivity is typically four times r²SCAN's. For other impurities r²SCAN's is typically off by a factor of 1.6, either way. Both missed our pass mark of 1.5. Defects nearly always lower the conductivity, so the tally of signs says little here."], "members": [{"member": "GaN", "r²SCAN": 50.6, "HSE06": 48.9, "PBEsol": 49.5}, {"member": "AlN", "r²SCAN": 51.3, "HSE06": 51.6, "PBEsol": 52.8}, {"member": "cubic BN", "r²SCAN": 48.3, "HSE06": 48.8, "PBEsol": 49.1}], "agreement": {"margin": 1.0, "all methods": {"on_each_member's_sign": {"agree": 3, "disagree": 0}, "on_each_pair's_order": {"agree": 1, "disagree": 0, "too_close_to_tell": 2}}, "HSE06 against r²SCAN": {"on_each_member's_sign": {"agree": 3, "disagree": 0}, "on_each_pair's_order": {"agree": 1, "disagree": 0, "too_close_to_tell": 2}, "mean_difference": -0.3, "mean_absolute_difference_as_percent_of_the_mean_size": 1.7, "mean_absolute_difference_in_changes_between_members_as_percent_of_their_mean_size": 73.3}, "PBEsol against r²SCAN": {"on_each_member's_sign": {"agree": 3, "disagree": 0}, "on_each_pair's_order": {"agree": 1, "disagree": 0, "too_close_to_tell": 2}, "mean_difference": 0.4, "mean_absolute_difference_as_percent_of_the_mean_size": 2.3, "mean_absolute_difference_in_changes_between_members_as_percent_of_their_mean_size": 86.7}}}, {"quantity": "the guest's mean stiffness against being moved alone, as a change in per cent from that of the atom that it replaces", "methods_and_checks": ["Each value is from VASP's force constants in that method, our T-matrix for one defect, and phono3py's Boltzmann equation, with our own sum over the three lowest branches. HSE06 and PBEsol take part of their force constants from r²SCAN, so the three aren't independent. Scattering by free carriers is left out, and for dopants that give them the measured added resistivity is typically four times r²SCAN's. For other impurities r²SCAN's is typically off by a factor of 1.6, either way. Both missed our pass mark of 1.5."], "members": [{"member": "GaN", "r²SCAN": -52.0, "HSE06": -52.0, "PBEsol": -52.0}, {"member": "AlN", "r²SCAN": -49.0, "HSE06": -50.0, "PBEsol": -51.0}, {"member": "cubic BN", "r²SCAN": -27.0, "HSE06": -27.0, "PBEsol": -27.0}], "agreement": {"margin": 2.0, "all methods": {"on_each_member's_sign": {"agree": 3, "disagree": 0}, "on_each_pair's_order": {"agree": 2, "disagree": 0, "too_close_to_tell": 1}}, "HSE06 against r²SCAN": {"on_each_member's_sign": {"agree": 3, "disagree": 0}, "on_each_pair's_order": {"agree": 2, "disagree": 0, "too_close_to_tell": 1}, "mean_difference": -0.333, "mean_absolute_difference_as_percent_of_the_mean_size": 0.8, "mean_absolute_difference_in_changes_between_members_as_percent_of_their_mean_size": 4.0}, "PBEsol against r²SCAN": {"on_each_member's_sign": {"agree": 3, "disagree": 0}, "on_each_pair's_order": {"agree": 2, "disagree": 0, "too_close_to_tell": 1}, "mean_difference": -0.667, "mean_absolute_difference_as_percent_of_the_mean_size": 1.6, "mean_absolute_difference_in_changes_between_members_as_percent_of_their_mean_size": 8.0}}}]}